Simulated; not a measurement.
{"formula": "SrHfO3", "space_group": "Pm-3m", "property": "point defect", "of": {"defect": "O vacancy"}, "method": {"name": "r²SCAN supercell at one k-point, searched from several starting structures in PBEsol, corrected for its size, and set against HSE06's band edges", "program": "VASP 6.6.1, with our DFT code for the band edges and the permittivity, and pydefect 0.10.1 for the correction", "known_error": "Seven anion vacancies' levels were 0.6 eV from measured ones on average; formation energies were 0.5 eV off for Schottky and Frenkel pairs, nearly all in halides, and a like calculation of neutral oxygen vacancies was 0.8 eV off."}, "notes": ["The band edges are HSE06's, by our DFT code, 5.4 eV apart. Aligned by the mean electrostatic potential, HSE06's valence-band top lies 0.70 eV below r²SCAN's, and its conduction-band bottom 0.34 eV above r²SCAN's, whose gap is 4.32 eV with the supercell's settings. These values leave out spin–orbit coupling, which narrows the ground state's gap by 0.09 eV. Unless it is said below, a deep level stays put while those edges move, so its depth changes by that edge's shift.", "The remaining notes are on the crystal's structure and ground state.", "The gap in r²SCAN is typically 20 to 30% too narrow, by our tests."], "caution": "Some of these results are doubtful; see the notes after them.", "values": {"stable_charges": null, "transition_levels": null, "formation_energy_with_fermi_level_at_valence_band_top_eV": null, "formation_energy_with_fermi_level_in_mid_gap_eV": null}, "structure": {"cell": {"a": 4.118}, "sites": [["Sr", "1a", 0, 0, 0], ["Hf", "1b", 0.5, 0.5, 0.5], ["O", "3c", 0, 0.5, 0.5]], "relaxed_in": "r²SCAN", "starting_structure": "a calculated one from the Materials Project"}, "ground_state": {"method": "r²SCAN", "program": "our DFT code", "energy_above_hull_meV_per_atom": 39, "magnetic_order": "none"}, "notes_on_the_results": {"notes": ["Charges from +2 to 0 were calculated, in a supercell of 60 atoms whose images lie 10.1 Å apart. There, at one mean-value k-point, away from Γ, VASP relaxed six defect structures with PBEsol, and then, with r²SCAN, the best at each charge that the defect held. A relaxation stops, often at its first step in the second functional, once it is predicted to gain under 4 meV more in the first or 8 meV in the second, and that gain is counted. One that runs out of steps may have up to 50 meV left. The size correction (after Kumagai and Oba) uses a static permittivity taken as over 200. In our DFT code's perturbation theory with r²SCAN a polar vibration is too near zero in frequency to fix the permittivity, and that vibration is taken as real and very soft.", "The defect's levels aren't settled, since at a charge of +2, +1 and 0 the whole cell rearranged. Started from the same rearrangement, the perfect supercell falls by 1.63 eV in PBEsol, so at the search's rough settings the crystal itself isn't stable.", "The study goes on without counting those runs of the defect, so none of the numbers below is settled. That leaves no calculated state at a charge of +2, though one there may be stable. It may lie far lower, so any formation energy below may be far too high, and any charge beyond those that were calculated is a guess. Started from the distortion around one of the defect's states, the perfect supercell falls by 1.67 eV in PBEsol, and each state's energy may hold a gain of that kind. As the Fermi level rises through the gap, the defect's charge goes from +1 to 0. (+1/0) lies 4.35 eV above the valence-band top and 1.01 eV below the conduction-band bottom.", "At a charge of +1, with one unpaired electron and 49% of the atoms' spin on two Hf, its 2 nearest Hf (at first 2.06 Å away) move by under 0.05 Å on average. At a charge of 0, its 2 nearest Hf (at first 2.06 Å away) move about 0.05 Å inwards.", "Formation energy, not settled: −0.59 eV with the Fermi level in mid-gap (−3.27 eV at the valence-band top and 1.08 eV at the conduction-band bottom), under the conditions of growth that favour the defect most, with a chemical potential, counted from the element at 0 K, of −5.83 eV for O, in equilibrium with solid Sr₄Hf₃O₁₀ from the Materials Project and solid Hf₆O (structure by analogy). Under the conditions that favour it least, it costs 4.73 eV more. Where the energy is below zero, the defect would form until it had moved the Fermi level.", "At a charge of 0 the defect can capture a hole from the valence-band top, which frees 4.35 eV. Its luminescence isn't settled, since its levels aren't, so these numbers are only for information. The atoms then move, by 5.3 amu^½ Å in mass-weighted distance, and give 1.26 eV to phonons, so the emission peaks at 3.09 eV. Of that relaxation, 0.42 eV is the correction for the cell's size, mostly for the ions' polarisation beyond it. The motion and its forces are only those within the cell. By the forces that set off that motion, the phonons' mean energy is 40 meV, and so the Huang–Rhys factor is 31. That makes the band 0.53 eV wide at half its height in the cold, and 0.66 eV at 300 K. The two states' parabolas cross 1.9 eV up, which is the classical barrier to capture without light. Any error in HSE06's gap passes into these energies.", "At a charge of +2, +1 and 0 at least one starting structure didn't settle, or rearranged the whole cell, and is left out. No run was made at a negative charge, since the search stops where PBEsol shows no level of the defect's own for more electrons, so such a state isn't ruled out.", "These further numbers aren't settled. States at a charge of +2, +1 and 0 aren't counted, since the whole cell rearranged. If they are counted, then by r²SCAN's own states, at +2, +1 and 0, (+2/+1) lies 2.16 eV below the conduction-band bottom, and (+1/0) lies 1.35 eV below the conduction-band bottom. A rearranged cell's energy may include the 1.63 eV that the perfect supercell gains too. The formation energy in mid-gap is then −1.97 eV, under the conditions of growth that favour the defect most.", "The remaining notes are on the crystal's structure and ground state.", "The crystal lies 39 meV per atom above another structure of this formula, one from the Materials Project in space group Pnma."]}, "run_times": {"this_property": ["Our DFT code, r²SCAN single point (5 atoms, 128 k-points): 7 s on 4 vCPUs (AMD EPYC).", "Our DFT code, HSE06 single point with band energies (5 atoms, 5×5×5 k-mesh, bands at 1 k-point): 12 s on 16 vCPUs (AMD EPYC).", "Our DFT code, r²SCAN single point with band energies (5 atoms, 256 k-points, bands at 4 k-points): 5 s on 4 vCPUs (AMD EPYC).", "Our DFT code, r²SCAN DFPT Γ-point phonons, permittivity and Born charges with their ground state (5 atoms, 128 k-points, further k-points of its own for the field's response): 21 s on 4 vCPUs (AMD EPYC).", "pydefect, finite-size charge corrections, 8 runs: 2 s each on 4 vCPUs, summing to 16 s.", "Its runs, timed or not, include those on the perfect crystal, and any on an element, but not those behind its hull of competing phases."]}}